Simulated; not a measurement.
{"formula": "CrGeSbO6", "space_group": "P4_2nm", "property": "a calculation that gave no result", "of": {"calculation": "magnetocrystalline anisotropy", "settings": {"functional": "r2SCAN", "self-consistent": false}}, "method": {"name": "magnetocrystalline anisotropy, for the crystal as relaxed in r²SCAN+U (U = 1 eV on Cr)", "program": "dft"}, "notes": ["The remaining notes are on the crystal's structure and ground state.", "In our tests on oxides, the gap in r²SCAN with a U missed measured ones by 0.5 eV on average, and was about as often too wide as too narrow.", "r²SCAN+U can choose the wrong magnetic order, or give one to a crystal that really has none."], "structure": {"cell": {"a": 4.536, "c": 8.993}, "sites": [["Cr", "2a", 0, 0, 0], ["Ge", "2a", 0, 0, 0.3327], ["Sb", "2a", 0, 0, 0.6668], ["O", "4c", 0.19, 0.19, 0.1725], ["O", "4c", 0.1914, 0.1914, 0.494], ["O", "4c", 0.2018, 0.2018, 0.8328]], "relaxed_in": "r²SCAN+U (U = 1 eV on Cr)", "starting_structure": "a calculated one from the Materials Project"}, "ground_state": {"method": "r²SCAN+U", "program": "dft", "energy_above_hull_meV_per_atom": 0, "magnetic_order": "antiferromagnetic"}, "notes_on_the_results": {"notes": ["The anisotropy is not settled, since the spins' response to spin–orbit coupling comes out unstable. An unstable response may be the method's fault, or the calculated collinear order may be no minimum."]}, "run_times": {"this_calculation": ["r²SCAN single point with force-theorem magnetic anisotropy, stopped by an error, 3 runs (36 atoms, 45 k-points, spin-polarised): 2.0 to 2.6 min each on 16 vCPUs (AMD EPYC), summing to 6.8 min."]}}